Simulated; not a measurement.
{"formula": "RbGdHgS3", "space_group": "Cmcm", "property": "altermagnetism and spin splitting", "method": {"name": "r²SCAN+rVV10", "program": "dft", "known_error": "Its classing of a given order agreed with a second analysis for all 137 antiferromagnets in our tests, so it is as sure as the calculated order and structure."}, "notes": ["The values leave out spin–orbit coupling.", "The remaining notes are on the crystal's structure and ground state.", "The gap in r²SCAN+rVV10 is typically 20 to 30% too narrow, by our tests.", "r²SCAN+rVV10 can choose the wrong magnetic order, or give one to a crystal that really has none."], "structure": {"cell": {"a": 4.13, "b": 14.609, "c": 10.701}, "sites": [["Rb", "4c", 0, 0.2624, 0.25], ["Gd", "4a", 0, 0, 0], ["Hg", "4c", 0, 0.5536, 0.25], ["S", "4c", 0, 0.9399, 0.25], ["S", "8f", 0, 0.3737, 0.5425]], "relaxed_in": "r²SCAN+rVV10", "starting_structure": "a calculated one, made by putting other elements into a structure from the Materials Project or the Crystallography Open Database and relaxing it with the learned potential PET-OMat"}, "values": {"is_altermagnet": false, "largest_spin_moment_within_a_sphere_μB": 6.96, "best_other_order_less_best_altermagnet_meV_per_magnetic_atom": -1.3}, "ground_state": {"method": "r²SCAN+rVV10", "program": "dft", "energy_above_hull_meV_per_atom": 24, "magnetic_order": "antiferromagnetic"}, "notes_on_the_results": {"notes": ["In the calculated order, spins are opposed in all of the Gd–Gd pairs at 4.13 Å and in all at 5.35 Å. The real crystal's pattern can be another.", "It isn't an altermagnet, since a translation takes one spin's atoms to the other's, which makes the two spins' bands the same at every k-point. Of the orders that were searched, the best altermagnet lies 1.3 meV per Gd higher. That compares the best order of each sort on the structure and k-points of the search's rougher runs, and so leaves out what each gains by relaxing."]}}